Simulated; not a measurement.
{"series": "Loss of NEt2 from MCp2(NEt2) as a radical, in the gas", "what_changes": "the central atom, M", "about": "These values are gathered from the members' own records, and the series may have further members that aren't given here. A pair of members is compared in the methods that have both. The methods disagree on it if two put it in opposite orders, each by more than any stated margin, and it's otherwise too close to tell if one is within that margin. Signs are counted likewise. A percentage is null where the mean size is within the margin. Agreement between methods doesn't show that they're right.", "quantities": [{"quantity": "the reaction's enthalpy at 298 K, in kJ/mol", "methods_and_checks": ["Single points, in Gaussian bases, on PBE0-D3(BJ) structures, with shared vibrational and spin–orbit terms. CCSD(T) is in a triple-zeta basis, with MP2's correction to quadruple zeta. A member may never have been made. The check that follows covers only the members that are marked as within it. On 30 measured transition metals' bond enthalpies (nearly all to F, Cl or methyl, and none of them to Zr or Hf), ωB97M-V is off by a mean of 18 kJ/mol (4.8%), and passes the marks that were set beforehand."], "members": [{"member": "ScCp2(NEt2)", "note": "ωB97M-V's reaction energy is 30 kJ/mol below CCSD(T)'s 350 (both electronic), so the main value is unsure.", "ωB97M-V": 303.0, "PBE0-D3(BJ)": 290.2, "r²SCAN-D4": 291.0, "ωB97M(2)": 325.8, "CCSD(T)": 332.7}, {"member": "YCp2(NEt2)", "note": "The DFT code warned of YCp2 in CCSD(T) (large singles), so that method's value is less sure.", "ωB97M-V": 354.3, "PBE0-D3(BJ)": 332.5, "r²SCAN-D4": 325.1, "ωB97M(2)": 346.3, "CCSD(T)": 355.9}, {"member": "LaCp2(NEt2)", "note": "CCSD(T) is unsure for LaCp2, whose T1 diagnostic is 0.070.", "ωB97M-V": 352.9, "PBE0-D3(BJ)": 325.7, "r²SCAN-D4": 318.7, "ωB97M(2)": 344.7, "CCSD(T)": 352.2}], "agreement": {"margin": 4.0, "all methods": {"on_each_member's_sign": {"agree": 3, "disagree": 0}, "on_each_pair's_order": {"agree": 2, "disagree": 0, "too_close_to_tell": 1}}, "PBE0-D3(BJ) against ωB97M-V": {"on_each_member's_sign": {"agree": 3, "disagree": 0}, "on_each_pair's_order": {"agree": 2, "disagree": 0, "too_close_to_tell": 1}, "mean_difference": -20.6, "mean_absolute_difference_as_percent_of_the_mean_size": 6.1, "mean_absolute_difference_in_changes_between_members_as_percent_of_their_mean_size": 28.1}, "r²SCAN-D4 against ωB97M-V": {"on_each_member's_sign": {"agree": 3, "disagree": 0}, "on_each_pair's_order": {"agree": 2, "disagree": 0, "too_close_to_tell": 1}, "mean_difference": -25.1, "mean_absolute_difference_as_percent_of_the_mean_size": 7.5, "mean_absolute_difference_in_changes_between_members_as_percent_of_their_mean_size": 43.3}, "ωB97M(2) against ωB97M-V": {"on_each_member's_sign": {"agree": 3, "disagree": 0}, "on_each_pair's_order": {"agree": 2, "disagree": 0, "too_close_to_tell": 1}, "mean_difference": 2.2, "mean_absolute_difference_as_percent_of_the_mean_size": 3.9, "mean_absolute_difference_in_changes_between_members_as_percent_of_their_mean_size": 60.4}, "CCSD(T) against ωB97M-V": {"on_each_member's_sign": {"agree": 3, "disagree": 0}, "on_each_pair's_order": {"agree": 2, "disagree": 0, "too_close_to_tell": 1}, "mean_difference": 10.2, "mean_absolute_difference_as_percent_of_the_mean_size": 3.2, "mean_absolute_difference_in_changes_between_members_as_percent_of_their_mean_size": 59.3}}}, {"quantity": "the length of the bond that breaks, in Å", "methods_and_checks": ["Relaxed in PBE0-D3(BJ), in the DFT code. On 33 measured gas-phase bond lengths, PBE0-D3(BJ) is off by a mean of 0.009 Å (0.5%), and passes the marks that were set beforehand."], "members": [{"member": "ScCp2(NEt2)", "PBE0-D3(BJ)": 2.048}, {"member": "YCp2(NEt2)", "PBE0-D3(BJ)": 2.178}, {"member": "LaCp2(NEt2)", "PBE0-D3(BJ)": 2.292}]}]}